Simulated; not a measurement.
{"formula": "Sr(OH)2", "space_group": "Pnma", "property": "point defect", "of": {"defect": "Na on Sr's site"}, "method": {"name": "DD-RSH-CAM supercell at one k-point, with the atoms held where r²SCAN left them after a search in PBEsol, and corrected for its size", "program": "VASP 6.6.1, with our DFT code for the band gap and the permittivities, and pydefect 0.10.1 for the correction", "known_error": "Four deep acceptors' levels were 0.4 to 1.2 eV deeper than measured."}, "notes": ["Charges from +1 to −1 were calculated, in a supercell of 80 atoms whose images lie 9.9 Å apart. There, at one mean-value k-point, away from Γ, VASP relaxed eight defect structures with PBEsol, and then, with r²SCAN, the best at each charge that the defect held. A relaxation stops, often at its first step in the second functional, once it is predicted to gain under 4 meV more in the first or 8 meV in the second, and that gain is counted. One that runs out of steps may have up to 50 meV left. The size correction (after Kumagai and Oba) uses a static permittivity of 8.8 to 9.6 by axis.", "Only the nearest neighbours are listed, so longer bonds may be left out.", "In our tests on nine oxides of Zn, Cd or main-group metals, DD-RSH-CAM's gap was always wider than the measured one, by 0.7 eV on average. So this gap may be too wide, and levels may lie nearer one edge or both than is given.", "The remaining notes are on the crystal's structure and ground state.", "The gap in r²SCAN is typically 20 to 30% too narrow, by our tests."], "caution": "Some of these results are doubtful; see the notes after them.", "structure": {"cell": {"a": 9.833, "b": 3.915, "c": 6.041}, "sites": [["Sr", "4c", 0.1602, 0.25, 0.102], ["O", "4c", 0.3737, 0.25, 0.8706], ["O", "4c", 0.3939, 0.25, 0.3473], ["H", "4c", 0.4093, 0.25, 0.1885], ["H", "4c", 0.4717, 0.25, 0.8718]], "relaxed_in": "r²SCAN", "starting_structure": "a calculated one from the Materials Project"}, "values": {"host_band_gap_eV": 8.56, "stable_charges": [0, -1], "further_charges_may_be_stable": true, "transition_levels": [{"charges": "0/-1", "above_valence_band_eV": 2.93, "below_conduction_band_eV": 5.63}]}, "ground_state": {"method": "r²SCAN", "program": "our DFT code", "energy_above_hull_meV_per_atom": 0, "magnetic_order": "none"}, "notes_on_the_results": {"notes": ["VASP then ran DD-RSH-CAM on three of the defect's structures and on the perfect cell, with the atoms held. Those are the states that were stable in r²SCAN or might become so, and the hybrid hasn't tested any other charge. The valence-band top is the perfect cell's highest level, moved by r²SCAN's step from its k-point to the true top, and the gap of 8.6 eV is DD-RSH-CAM's by our DFT code. DD-RSH-CAM's share of exact exchange falls from 100% at short range to 38% at long range, which is the inverse of the crystal's electronic permittivity, and is half way between at 0.4 Å.", "As the Fermi level rises through the gap, the defect's charge goes from 0 to −1. (0/−1) lies 2.93 eV above the valence-band top and 5.63 eV below the conduction-band bottom. No positive state was found to be stable in the gap (but no starting structure put a second hole into the first one's distortion).", "Counting from the valence-band top, the study from r²SCAN's energies, in HSE06's gap of 5.9 eV, has (0/−1) at 1.76 eV. That puts (0/−1) 4.16 eV below HSE06's conduction-band bottom. That study's energy at a charge of 0 isn't plain r²SCAN's, whose self-interaction tends to spread a carrier. The trapped hole's energy is taken from its orbital, as calculated in the same structure without that carrier.", "At a charge of −1, it has 6 O at 2.38 to 2.89 Å and 4 H at 2.49 to 2.83 Å, where Sr had 4 H at 2.50 to 2.86 Å and 7 O at 2.52 to 2.73 Å (of which 1 O is now 3.15 Å away), and lies 0.3 Å off the site. At a charge of 0, with one unpaired electron and 95% of the atoms' spin on one O, it has 4 O at 2.28 to 2.51 Å and 3 H at 2.44 to 2.64 Å, where Sr had 4 H at 2.50 to 2.86 Å and 7 O at 2.52 to 2.73 Å (of which 3 O are now 2.81 to 3.14 Å away and 1 H is now 3.07 Å away), and lies 0.5 Å off the site, and one H atom has moved 0.9 Å towards the defect's site.", "At a charge of 0, DD-RSH-CAM leaves a force of 0.8 eV/Å, net of any in the perfect cell, on an atom, so that state might gain up to some tenths of an eV by relaxing. With self-interaction taken out, the study in r²SCAN traps a hole 1.76 eV from the valence-band top, at a charge of 0. Methods can differ by half an eV or more on such a carrier, even on one structure.", "The remaining notes are on the crystal's structure and ground state.", "An estimate puts this formula's other structure higher. It rests on a stored DFT result in ABINIT's r²SCAN, shifted by a fit to the scale of our DFT code's r²SCAN. Only the shift depends on a structure that a learned potential relaxed."]}, "run_times": {"this_property": ["Our DFT code, r²SCAN DFPT permittivity and Born charges with their ground state (20 atoms, 40 k-points, further k-points of its own for the field's response): 13 s on 16 vCPUs (AMD EPYC).", "Our DFT code, RPA@r²SCAN dielectric matrix at one q-point with its ground state (20 atoms, 4 k-points, 970 empty bands, 150 eV screening cutoff): 23 s on 16 vCPUs (Intel Xeon).", "Our DFT code, DD-RSH-CAM single point (20 atoms, 30 k-points): 45 s on 16 vCPUs (Intel Xeon).", "Our DFT code, DD-RSH-CAM's screened stand-in single point with band energies (20 atoms, 30 k-points, bands at 2 k-points): 48 s on 16 vCPUs (Intel Xeon).", "Our DFT code, r²SCAN single point (20 atoms, 40 k-points): 6 s on 4 vCPUs (Intel Xeon).", "Our DFT code, HSE06 single point with band energies (20 atoms, 30 k-points, bands at 2 k-points): 36 s on 16 vCPUs (AMD EPYC).", "Our DFT code, r²SCAN single point with band energies (20 atoms, 96 k-points, bands at 4 k-points): 15 s on 4 vCPUs (Intel Xeon).", "Our DFT code, r²SCAN DFPT Γ-point phonons, permittivity and Born charges with their ground state (20 atoms, 40 k-points, further k-points of its own for the field's response): 32 s on 16 vCPUs (AMD EPYC).", "pydefect, finite-size charge corrections, 17 runs: 1 to 3 s each on 4 vCPUs (AMD EPYC), summing to 40 s.", "Its runs, timed or not, include those on the perfect crystal, and the semilocal search for the defect's structures."]}}